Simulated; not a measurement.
{"formula": "CuNbS3", "space_group": "Pnma", "property": "electronic permittivity and Born charges", "method": {"name": "HSE06 perturbation theory, with the ions held, on the structure from r²SCAN", "program": "dft", "known_error": "In our tests of HSE06 on 19 crystals without moments, the electronic permittivity was typically 2% from the measured one, and at worst 35% too low."}, "notes": ["The structure's stability wasn't tested in HSE06.", "The remaining notes are on the crystal's structure and ground state.", "r²SCAN puts Cu's and Ag's filled d levels too high, so such a compound's gap is typically 0.6 to 1.1 eV too narrow, and can close."], "caution": "Some of these results are doubtful; see the notes after them.", "values": {"electronic_permittivity": null, "refractive_index": null, "principal_refractive_indices": null, "birefringence": null, "reflectance_below_the_gap": null, "electronic_polarisability_Å3_per_formula_unit": null, "electronic_permittivity_tensor": null, "born_charges_e": null}, "structure": {"cell": {"a": 9.542, "b": 3.512, "c": 11.926}, "sites": [["Cu", "4c", 0.2287, 0.25, 0.2132], ["Nb", "4c", 0.3944, 0.25, 0.8657], ["S", "4c", 0.277, 0.25, 0.3988], ["S", "4c", 0.4182, 0.25, 0.0986], ["S", "4c", 0.4157, 0.25, 0.6748]], "relaxed_in": "r²SCAN", "starting_structure": "a calculated one from the Open Quantum Materials Database"}, "ground_state": {"method": "r²SCAN", "program": "dft", "energy_above_hull_meV_per_atom": 0, "magnetic_order": "none"}, "notes_on_the_results": {"notes": ["The numbers that follow are only as calculated, and are too unsure to count as results. The response to a field didn't converge with the k-points of our usual mesh, and no finer one was run.", "Electronic permittivity ε∞, with the ions held: 7.74 along a, 11.87 along b and 6.92 along c, with a mean of 8.84. Well below the gap and above the vibrations, the mean gives a refractive index of 2.974, and the birefringence is 0.815.", "Born charges in e, as means over directions: Cu +0.04 (principal values −0.45, +0.04 and +0.53), Nb +4.92 (principal values +2.25, +3.73 and +8.77), S1 −1.79 (principal values −4.09, −0.99 and −0.28), S2 −2.31 (principal values −3.80, −1.86 and −1.26), S3 −0.87 (principal values −1.83, −0.43 and −0.34).", "Where the gap without exact exchange is narrow or closed, as it is here, HSE06's electronic permittivity can be far off."]}, "run_times": {"this_property": ["HSE06 single point (20 atoms, 20 k-points): 40 s on 16 vCPUs (Intel Xeon).", "HSE06 DFPT permittivity and Born charges with their ground state (20 atoms, 20 k-points): 23 min on 32 vCPUs (Intel Xeon).", "Together these used 13 vCPU-hours."]}}